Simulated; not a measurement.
{"formula": "C10H8Br2CdI2N2", "space_group": "P2_1/c", "property": "spin–orbit splittings at the band edges", "method": {"name": "r²SCAN with spin–orbit coupling", "program": "dft", "known_error": "In our tests on 11 semiconductors with no atom heavier than tellurium, r²SCAN's split-off energies were typically 5% under the measured ones (in Carrier and Wei, arXiv:cond-mat/0403409), while its gaps are usually too narrow, and its spin splittings have had only one test against measurement (Sakano et al., arXiv:1205.3005)."}, "notes": ["The bands, and so the gap, were made self-consistent with spin–orbit coupling, with no atom moved.", "The crystal has an inversion, which with time reversal keeps every level twofold, so no band's spins are split.", "Coordinates of k are in the reciprocal axes of the conventional cell.", "The remaining notes are on the crystal's structure and ground state.", "The gap in r²SCAN+rVV10 is typically 20 to 30% too narrow, by our tests."], "caution": "The crystal's structure or ground state is in some doubt; see the notes after the results.", "values": {"r²SCAN_gap_without_the_coupling_eV": 2.9, "r²SCAN_gap_with_the_coupling_eV": 2.8, "valence_top_at": "zone-boundary point k = (0, 0.5, 0.5)", "conduction_bottom_at": "near k = (0.42, 0, 0.17)", "valence_spin_splitting_meV": 0, "valence_spin_splitting_coefficient_α_eV_Å": 0, "conduction_spin_splitting_meV": 0, "conduction_spin_splitting_coefficient_α_eV_Å": 0}, "structure": {"cell": {"a": 4.127, "b": 15.089, "c": 12.101, "beta": 88.1}, "sites": [["N", "4e", 0.0057, 0.1566, 0.9531], ["H", "4e", -0.0246, 0.0941, 0.3781], ["H", "4e", 0.2333, 0.709, 0.25], ["H", "4e", 0.2, 0.632, 0.6968], ["H", "4e", 0.2153, 0.1939, 0.0989], ["Cd", "2a", 0, 0, 0], ["C", "4e", -0.0147, 0.1639, 0.3986], ["C", "4e", 0.1295, 0.728, 0.1724], ["C", "4e", 0.1132, 0.6834, 0.6428], ["C", "4e", 0.118, 0.2177, 0.0222], ["C", "4e", 0.1137, 0.1927, 0.4968], ["I", "4e", 0.5044, 0.534, 0.3283], ["Br", "4e", 0.2832, 0.1108, 0.5985]], "relaxed_in": "r²SCAN+rVV10", "starting_structure": "a measured one from the Crystallography Open Database"}, "ground_state": {"method": "r²SCAN+rVV10", "program": "dft", "energy_above_hull_meV_per_atom": 305, "magnetic_order": "none"}, "notes_on_the_results": {"notes": ["Without the coupling, neither edge is a threefold level that lies clear of the other bands, so no split-off energy is given.", "The remaining notes are on the crystal's structure and ground state.", "Its cell's c ends 7% shorter than in the measured structure from which it began. The calculation leaves out thermal and zero-point expansion."]}, "run_times": {"this_property": ["r²SCAN single point (50 atoms, 12 k-points): 29 s on 4 vCPUs (AMD EPYC).", "r²SCAN single point (50 atoms, 56 k-points): 20 s on 16 vCPUs (AMD EPYC).", "r²SCAN single point with band energies, 2 runs (50 atoms, 12 k-points): 20 s (bands at 29 k-points) and 39 s (bands at 81 k-points) on 16 vCPUs (AMD EPYC).", "r²SCAN+SOC single point with band energies (50 atoms, 12 k-points, with a search for the band edges over many further k-points): 55 s on 16 vCPUs (AMD EPYC).", "Together these used 38 vCPU-minutes."]}}